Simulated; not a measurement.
{"formula": "OsOF4", "space_group": "P2_1/c", "property": "refractive index and optical absorption", "method": {"name": "r²SCAN+rVV10 by independent particles, moved to HSE06's gap, without excitons, local fields, phonons or spin–orbit coupling", "program": "dft"}, "notes": ["If this gap lies between the filled and the empty d levels of Os, excitations within that shell can absorb light far below it.", "The onsets share the error of HSE06's gap. In our tests on 13 compounds of Ru, Rh or Os without moments, to which it gave under 2.3 eV, HSE06's gap was always wider than the measured one, by 0.35 eV on average."], "caution": "Some of these results are doubtful; see the notes after them.", "values": {"refractive_index_at_long_wavelengths": 1.85, "electronic_permittivity": 3.46, "refractive_index_at_589_nm": 1.92, "refractive_index_at_589_nm_by_polarisation": {"at 3° from c": 1.79, "along b": 1.83, "nearly perpendicular to the bc plane": 2.15}, "birefringence_at_long_wavelengths": 0.348, "birefringence_at_589_nm": 0.355, "abbe_number": null, "onset_of_direct_absorption_at_1_per_μm_eV": 2.59, "onset_above_band_gap_eV": 0.02, "onset_of_direct_absorption_at_10_per_μm_eV": 3.18, "direct_absorption_at_589_nm_per_μm": 0, "efficiency_of_an_ideal_solar_cell_0.5_μm_thick_by_direct_absorption_percent": 9.9}, "structure": {"cell": {"a": 5.203, "b": 12.421, "c": 5.554, "beta": 117.73}, "sites": [["Os", "4e", 0.0974, 0.145, 0.3198], ["O", "4e", 0.2522, 0.6187, 0.3294], ["F", "4e", 0.025, 0.2104, 0.9498], ["F", "4e", 0.2234, 0.0875, 0.6644], ["F", "4e", 0.2409, 0.0215, 0.234], ["F", "4e", 0.4567, 0.2088, 0.4194]], "relaxed_in": "r²SCAN+rVV10", "starting_structure": "a calculated one from the Materials Project"}, "ground_state": {"method": "r²SCAN+rVV10", "program": "dft", "energy_above_hull_meV_per_atom": 59, "magnetic_order": "none"}, "notes_on_the_results": {"notes": ["The shift to HSE06's gap, of 1.55 eV, is probably set by d or f levels. It would then be false for the other transitions, and this spectrum far from the real one.", "Every transition is moved up by 1.55 eV, which makes the least direct gap 2.57 eV, as in HSE06. That is also its band gap, to within 0.02 eV.", "The transition across r²SCAN+rVV10's least direct gap, at Γ, is weak: its Kane energy 2|p|²/m is 0.02 eV, as a mean over polarisations. That is summed over the 2 transitions within about 0.03 eV of the lowest. No transition at that point up to 3.0 eV higher has a mean Kane energy of 1 eV.", "The polarisations' onsets lie close together: their spread, from where one reaches 1 per μm to where all do, is 0.06 eV.", "Up to 10 eV, the mean ε₂, smoothed, has peaks of 0.86 at 3.1 eV, 0.52 at 5.2 eV, 6.9 at 6.1 eV and 5.8 at 6.9 eV.", "The mean index rises by 0.1426 from 656 to 486 nm, for an Abbe number of 6.5, which doesn't count, since the crystal absorbs at or near those wavelengths.", "The mean indices, the absorption, its onsets and the efficiency are from n and k averaged over the three principal polarisations, whose permittivities are the eigenvalues of the complex tensor. The electronic permittivity is the mean of those eigenvalues in the static limit, and so needn't be the mean index squared.", "Sunlight (AM1.5G) offers 5.5 mA/cm² above the band gap of 2.56 eV, of which a film 500 nm thick on a mirror, with no reflection at its front, absorbs 4.8. With only the radiative loss of a perfect absorber with that gap, a film's efficiency would be 9.9%. That is as uncertain as the absorption near the edge.", "The shift exceeds the gap that it corrects, so the strength of the absorption near the edge is uncertain. Local fields would lower the index and the absorption most for light polarised perpendicular to its chains. If p, d or f levels of Os form a band edge, spin–orbit coupling mixes them, which can brighten a weak or forbidden transition, though not one that parity forbids.", "The remaining notes are on the crystal's structure and ground state.", "The crystal lies 59 meV per atom above another structure of this formula, one built by analogy with a form of WOF₄, in space group C2/m.", "At its size, the gap in r²SCAN+rVV10 is typically 20 to 40% too narrow, by our tests, and can be under half the real one."], "on_the_method": {"known_error": "In our test on pyrite, in which so large a shift was set by d levels, this method put the edge of absorption over 1 eV too high."}}, "run_times": {"this_property": ["HSE06 single point with band energies (24 atoms, 60 k-points, bands at 7 k-points): 61 s on 16 vCPUs (AMD EPYC).", "r²SCAN+rVV10 single point with independent-particle optics, 2 runs (24 atoms, 60 k-points): 20 s (1 k-point for the optics, 51 empty bands) and 6.2 min (90 empty bands) on 16 vCPUs (AMD EPYC).", "Together these used 2.0 vCPU-hours."]}}